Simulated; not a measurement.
{"formula": "CePdAl", "space_group": "P-62m", "property": "Bader charges", "method": {"name": "r²SCAN, with Bader's analysis of the density", "program": "our DFT code", "known_error": "In our tests on over 100 crystals, our DFT code's and VASP's mean charges of an element differed by 0.01 e in the median, and by about 0.3 e at most, in perchlorates, where our DFT code's match a calculation with all the electrons."}, "notes": ["Sites are numbered by element in the order of the structure's list, and are given only where an element's atoms differ by 0.05 e or more.", "A Bader charge is not an oxidation state: in a salt it's usually smaller, and in an alloy it also counts how the atoms share the space.", "Our own script averages the atoms' charges, and gives any maximum of the density on a bond between two like atoms of a non-metal or metalloid to those atoms.", "Electrons between the atoms, as in an electride, count as an atom's unless the density has a maximum there.", "The remaining notes are on the crystal's structure and ground state.", "r²SCAN leaves the 4f electron of trivalent Ce at the Fermi level, which can make an insulator a metal. A partly filled 4f shell has several states in r²SCAN, and a calculation can end in one that is up to 0.1 eV per atom above the lowest.", "r²SCAN can give a metal moments that are too large, or that the real one lacks, and can choose the wrong order."], "caution": "The crystal's structure or ground state is in some doubt; see the notes after the results.", "values": {"mean_charges_e": {"Ce": 1.35, "Pd": -1.94, "Al": 0.6}, "charges_of_unlike_sites_e": {"Pd1": -2.68, "Pd2": -1.58}, "mean_basin_volumes_Å3": {"Ce": 21.1, "Pd": 26.9, "Al": 15.2}}, "structure": {"cell": {"a": 7.194, "c": 4.233}, "sites": [["Ce", "3f", 0.4229, 0, 0], ["Pd", "1a", 0, 0, 0], ["Pd", "2d", "1/3", "2/3", 0.5], ["Al", "3g", 0.7737, 0, 0.5]], "relaxed_in": "r²SCAN", "starting_structure": "a measured one from the Crystallography Open Database"}, "ground_state": {"method": "r²SCAN", "program": "our DFT code", "energy_above_hull_meV_per_atom": 0, "magnetic_order": "ferromagnetic", "kind_of_order_is_decided_in_this_method": false}, "notes_on_the_results": {"notes": ["The remaining notes are on the crystal's structure and ground state.", "One structure of this formula that might lie lower, CePdAl (from the Materials Project, space group Pmmn, with 42 atoms in its primitive cell), went uncalculated, so the energy above the hull may be too low.", "The magnetic order is undecided, since the lowest states are too close to rank with confidence."]}, "run_times": {"this_property": ["Our DFT code, r²SCAN single point with Bader charges (9 atoms, 576 k-points, spin-polarised): 14 min on 4 vCPUs (AMD EPYC)."]}}